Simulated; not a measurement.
{"formula": "Pd5InAl4", "space_group": "P4/mmm", "property": "orbital make-up of the electronic states", "method": {"name": "r²SCAN, with Löwdin's projections of the states", "program": "our DFT code", "known_error": "In our tests on 61 crystals, our DFT code and VASP agreed within 0.05 eV on a centre and 1 point on a share nine times in ten, but another choice of orbitals often changes a share by 10 to 60% of itself, and typically moves a centre by 0.1 eV, or by 0.3 for an early metal's d and 0.7 for a metal's p."}, "notes": ["Our DFT code projects the states on free atoms' orbitals, made orthogonal by Löwdin's method, and our own script averages over energy, so counts and shares are approximate.", "A shell's centre is the mean energy of the middle 80% of its filled states, over all its element's atoms, and its marks are the means around their 10% and 90% points. Its count includes its share of the bonds, so a formally empty shell has one too.", "Energies are from the Fermi level, and states are counted down to −12 eV, or −17 for In 5s, In 5p and Al 3p. A shell may have gaps between its marks, so its centre is a mean and needn't be a level. Weight in a distant band can pull a mark far out, and the centre too.", "Densities of states are of both spins, and are converged to about 5%, except beside narrow peaks and in dips. Those at the Fermi level are averaged over about 0.1 eV, so beside a steep edge they take in its tail.", "The rest of the states lies in shells that aren't named, such as most elements' outer s, or in no orbital, as between the atoms. Most metals' empty p shells aren't projected on, so their neighbours' counts and shares take in part of that weight.", "These states are calculated without spin–orbit coupling, which would split In 5p."], "structure": {"cell": {"a": 3.06, "c": 15.863}, "sites": [["Pd", "1a", 0, 0, 0], ["Pd", "2g", 0, 0, 0.1922], ["Pd", "2g", 0, 0, 0.3793], ["In", "1d", 0.5, 0.5, 0.5], ["Al", "2h", 0.5, 0.5, 0.096], ["Al", "2h", 0.5, 0.5, 0.2885]], "relaxed_in": "r²SCAN", "starting_structure": "a calculated one from the Alexandria database"}, "values": {"filled_shells": {"Pd 4d": {"electrons_per_atom": 9.4, "centre_eV": -3.97, "lower_mark_eV": -5.9, "upper_mark_eV": -2.2}, "In 5s": {"electrons_per_atom": 1.0, "centre_eV": -6.8, "lower_mark_eV": -9.5, "upper_mark_eV": -2.0}, "In 5p": {"electrons_per_atom": 2.1, "centre_eV": -4.0, "lower_mark_eV": -8.1, "upper_mark_eV": -0.7}, "Al 3p": {"electrons_per_atom": 2.2, "centre_eV": -4.3, "lower_mark_eV": -7.9, "upper_mark_eV": -0.7}}, "states_at_the_fermi_level_per_eV_per_atom": 0.29, "mean_states_per_eV_per_atom_in_ranges_from_the_fermi_level": {"−1.5 to 0 eV": 0.38, "−0.3 to 0 eV": 0.32, "0 to 0.3 eV": 0.27, "0 to 1.5 eV": 0.23}, "shares_at_the_fermi_level_percent": {"Al 3p": 39, "Pd 4d": 33, "In 5p": 10, "In 5s": 3, "the rest": 16}, "states_at_the_fermi_level_per_eV_per_atom_of_its_element": {"Pd 4d": 0.19, "In 5s": 0.078, "In 5p": 0.3, "Al 3p": 0.28}}, "ground_state": {"method": "r²SCAN", "program": "our DFT code", "energy_above_hull_meV_per_atom": 25, "magnetic_order": "none"}, "notes_on_the_results": {"notes": ["Within 1.5 eV of the Fermi level the density of states, per eV and atom and averaged over about 0.1 eV, is highest (0.46) at −0.90 eV. It stays above half of that from −1.58 to +0.83 eV, which reaches beyond those 1.5 eV. Within 1.5 eV of the Fermi level it is lowest (0.17) at the upper end of that range."]}, "run_times": {"this_property": ["Our DFT code, r²SCAN single point with density of states (10 atoms, 432 k-points, 2,205-point k-mesh for the density of states): 13 s on 16 vCPUs (AMD EPYC)."]}}